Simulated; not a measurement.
{"material": "amorphous Sn₇₀Si₂₁Ga₉ oxide", "nominal_atomic_percent": {"Ga": 3.05, "O": 66.16, "Si": 7.11, "Sn": 23.69}, "how_its_cells_were_made": "The learned potential PET-MAD-S 1.6 cooled 6 melts of about 100 atoms (starting temperature 3500 to 3900 K) at 77 to 86 K/ps, with its pressure corrected to DFT's, to 45% of their starting temperature, and then to 300 K in a few ps. VASP, in r²SCAN+rVV10 without spin, then relaxed each glass's atoms and volume at 0 K. Springs kept the hot anions from pairing. So fast a quench leaves more disorder than a real glass has, and the composition may really crystallise or unmix.", "cell": "Number 3 of 6. One cell's values scatter about the glass's.", "atoms_in_the_cell": {"Ga": 4, "O": 66, "Si": 7, "Sn": 23}, "structure": {"method": "A learned potential's quench, last relaxed in r²SCAN+rVV10 by our DFT code.", "cubic_cell_side_angstrom": 10.867, "positions_angstrom": {"Ga": [[1.25, 2.33, 8.27], [7.99, 6.47, 2.93], [0.34, 10.79, 5.17], [0.88, 8.0, 10.67]], "O": [[6.96, 0.05, 1.46], [2.22, 7.8, 6.49], [5.56, 2.19, 0.16], [3.31, 0.14, 10.56], [9.53, 10.46, 1.11], [10.09, 9.07, 9.61], [0.3, 2.78, 6.67], [3.78, 8.53, 1.51], [9.41, 0.75, 5.43], [7.62, 2.72, 2.79], [2.02, 0.59, 8.16], [2.04, 3.71, 3.64], [0.5, 9.42, 3.9], [0.19, 9.71, 6.58], [4.61, 10.8, 6.64], [6.39, 6.06, 2.11], [8.39, 2.92, 10.42], [3.04, 10.11, 4.42], [3.26, 7.66, 4.19], [5.04, 3.54, 2.37], [9.15, 4.99, 3.0], [5.27, 3.67, 6.75], [5.43, 7.63, 5.88], [2.07, 10.8, 2.11], [2.47, 6.74, 10.46], [5.81, 10.35, 9.38], [4.63, 5.04, 10.72], [10.23, 1.11, 8.42], [5.26, 7.76, 10.04], [8.81, 3.54, 5.11], [10.61, 6.54, 10.34], [7.4, 1.74, 7.51], [2.73, 2.1, 1.51], [6.92, 5.79, 7.09], [0.8, 0.86, 10.76], [4.9, 1.8, 8.46], [4.24, 5.84, 8.01], [0.79, 8.6, 1.48], [8.2, 6.72, 4.84], [6.84, 1.04, 4.91], [8.94, 7.62, 1.98], [8.5, 9.97, 3.69], [5.78, 5.1, 4.38], [1.43, 4.58, 1.05], [0.94, 6.54, 3.21], [0.19, 3.27, 9.52], [3.95, 8.85, 7.94], [9.28, 7.08, 7.19], [7.31, 8.3, 8.43], [2.77, 3.53, 9.94], [6.4, 3.9, 9.0], [7.99, 5.86, 9.6], [10.32, 2.87, 2.87], [2.68, 3.19, 7.48], [4.8, 0.66, 2.92], [8.82, 4.21, 7.62], [3.08, 5.15, 5.58], [8.24, 0.41, 10.0], [0.29, 5.2, 5.37], [3.87, 2.24, 5.07], [1.71, 8.84, 9.25], [3.85, 5.64, 2.29], [7.56, 8.87, 10.8], [7.58, 9.71, 6.13], [1.37, 5.8, 8.19], [1.38, 1.36, 4.72]], "Si": [[8.89, 3.39, 3.42], [5.31, 5.09, 2.86], [8.04, 10.35, 0.48], [6.35, 8.85, 9.65], [2.23, 0.74, 0.68], [8.01, 10.77, 4.98], [7.49, 4.92, 8.41]], "Sn": [[1.11, 5.01, 9.97], [7.4, 7.81, 6.44], [2.76, 7.24, 8.39], [9.94, 9.16, 2.55], [6.1, 1.73, 2.01], [3.87, 8.99, 5.84], [0.49, 4.63, 2.83], [4.31, 6.88, 0.64], [9.09, 7.42, 9.24], [4.32, 3.87, 8.66], [3.47, 3.87, 1.01], [9.23, 2.23, 6.82], [5.01, 5.56, 6.11], [9.3, 5.41, 5.98], [1.79, 6.54, 5.0], [2.36, 8.88, 2.82], [0.44, 10.17, 8.41], [2.09, 3.25, 5.57], [6.81, 1.87, 9.53], [3.95, 10.8, 8.68], [3.05, 1.13, 3.56], [5.5, 1.72, 6.26], [9.92, 1.74, 10.38]]}}, "density": {"method": "The volume that VASP's r²SCAN+rVV10 gave after the learned potential's quench.", "known_error": "It was 4% from the measured density (root mean square) in 45 oxide glasses and dense films.", "g_per_cm3": 5.51}, "thermal_conductivity": {"method": "Calculated by the harmonic theory of Allen and Feldman, in r²SCAN+rVV10 without spin, by our plane-wave PAW DFT code. That relaxed the cell's atoms again at its volume, to 0.003 eV/Å, and found its force constants by perturbation theory, at 500 eV and Γ. They were interpolated to 4×4×4 wavevectors, with the long-ranged forces of the Born charges. A mode's diffusivity sums its couplings to the others by the heat flux, and we gave that sum's delta function a Gaussian's standard deviation of 1.2 meV, which is four spacings of the lower half of the modes. The modes have Bose–Einstein statistics, and the structure is frozen at every temperature. Anharmonicity, the long free paths of sound waves, any electrons' heat and a film's interfaces are left out.", "known_error": "It usually reads low, and it failed its check on films. For about 55 bulk oxide glasses at room temperature, it gave a median 0.8 of the measured value, and 0.65 to 1.1 for eight in ten. About a quarter of those were measured as diffusivities, which we multiplied by our own heat capacities. For 19 oxide and nitride films the median was 0.8 too, but that range was 0.5 to 1.6, and it predicted the changes between one laboratory's films no better than assuming none. In–Zn and In–Ga–Zn oxides read 0.45 to 0.75, and no oxide of Hf or Zr could be checked. Other temperatures are nearly unchecked, and the cold values can be much lower still, as Si₃N₄'s was at 100 K.", "at_300_k_w_per_m_k": 0.685, "along_x_y_and_z_at_300_k_w_per_m_k": [0.682, 0.702, 0.672], "by_temperature_w_per_m_k": {"100 K": 0.389, "150 K": 0.51, "200 K": 0.591, "250 K": 0.646, "300 K": 0.685, "400 K": 0.734, "500 K": 0.761, "600 K": 0.778}}, "dielectric_response": {"method": "Perturbation theory in r²SCAN+rVV10 by our DFT code, on a shifted 2×2×2 mesh, with the ions' part from the harmonic modes at Γ. One soft mode can dominate that part in a cell.", "known_error": "These weren't themselves checked against measurements. In 356 oxide cells both constants were a median 2% above those of a method in VASP, whose static constant erred by about 25% against measured oxides. That one was 1.6 to 1.8 times too high for five of nine films with much La or Zr, and only 0.4 to 0.6 of the four highest measured constants, those of Nb₂O₅, SrTa₂O₆, LaLuO₃ and a bismuth borate.", "electronic_dielectric_constant": 3.71, "static_dielectric_constant": 12.3, "mean_born_charges_e": {"Ga": 2.96, "O": -1.95, "Si": 3.38, "Sn": 4.05}}, "run_times": ["r²SCAN+rVV10 relaxation, perturbation theory with a field and Allen–Feldman sums in our DFT code (100 atoms): 540 s on 16 vCPUs (AMD EPYC)."]}